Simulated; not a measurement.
{"formula": "Ca2Pt7Al12", "space_group": "P-6", "property": "plasma frequency and Fermi velocity", "method": {"name": "r²SCAN", "program": "The DFT code and BoltzTraP2 26.3.1", "known_error": "In our tests on 28 metals, its plasma frequencies missed the measured ones by 13% in the median and were mostly too high, most of all in the magnets Fe and FeSn, at 1.7 and 2.6 times the measured."}, "notes": ["BoltzTraP2 interpolated the bands from 464 irreducible k-points. The sums over the Fermi surface are at 300 K, without spin–orbit coupling. The plasma frequency is Drude's, unscreened. All electrons are taken to have one mean free path λ, which isn't calculated. Correlations that make electrons heavier are left out."], "values": {"plasma_frequency_eV": 3.75, "rms_fermi_velocity_1e5_m_per_s": 5.2, "resistivity_times_mean_free_path_1e-16_ohm_m2": 19.6, "lowest_plasma_frequency_eV": 2.51, "highest_plasma_frequency_eV": 5.44, "resistivity_times_mean_free_path_along_best_axis_1e-16_ohm_m2": 10.2, "resistivity_times_mean_free_path_along_worst_axis_1e-16_ohm_m2": 36.5}, "structure": {"cell": {"a": 9.948, "c": 4.131}, "sites": [["Ca", "1a", 0, 0, 0], ["Ca", "1d", "1/3", "2/3", 0.5], ["Pt", "1e", "2/3", "1/3", 0], ["Pt", "3j", 0.0281, 0.452, 0], ["Pt", "3k", 0.2461, 0.2333, 0.5], ["Al", "3j", 0.143, 0.7537, 0], ["Al", "3j", 0.376, 0.2006, 0], ["Al", "3k", 0.0211, 0.2814, 0.5], ["Al", "3k", 0.5371, 0.415, 0.5]], "relaxed_in": "r²SCAN", "starting_structure": "a calculated one from the Alexandria database"}, "ground_state": {"method": "r²SCAN", "program": "dft", "energy_above_hull_meV_per_atom": 14, "magnetic_order": "none"}, "notes_on_the_results": {"notes": ["The plasma frequency is 2.51 eV in the ab plane and 5.44 along c, with a root mean square of 3.75. On their own k-mesh, these sums have 0.34 states per eV and atom at the Fermi level.", "The resistivity times λ is 36.5 × 10⁻¹⁶ Ω m² in the ab plane and 10.2 along c, with a harmonic mean of 19.6."]}, "run_times": {"this_property": ["r²SCAN single point with band energies, 7 runs (21 atoms, 160 k-points): from 16 s (bands at 30 k-points) to 57 s (bands at 320 k-points) on 16 vCPUs (AMD EPYC), summing to 4.6 min.", "BoltzTraP2, band interpolation and Boltzmann transport, 4 runs (21 atoms): from 3 s (9 bands, 30 irreducible k-points) to 5 s (10 bands, 464 irreducible k-points) on 4 vCPUs (Intel Xeon), summing to 15 s.", "Together these used 74 vCPU-minutes."]}}